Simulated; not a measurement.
{"film": "amorphous GeSe", "guest": "W", "charge": "0", "method": "Plane-wave PAW DFT in our DFT code, at Γ, in fixed periodic cells with one added atom of the guest. Many starts were proposed by a learned potential, and r²SCAN found every structure here, with a cutoff of 330 eV, coarse grids and a held total spin. Energies are single points at those structures, with a free spin and the program's search for lower electronic states, in r²SCAN, r²SCAN+rVV10 and PBEsol at 570 eV, and in HSE06 and DD-PBE0 at 510 eV. (The cutoffs are smooth, and the program's warnings quote their upper ends, 10% higher.) Another method may prefer another site, spin or path than r²SCAN's. DD-PBE0 is PBE0 with 1/ε∞ of exact exchange, here 0.11. A full shell with a wide gap was tested for a magnetic state only in r²SCAN. There is no spin–orbit coupling, and no thermal or zero-point term. A cell's highest filled and lowest empty Kohn–Sham levels are given where they lie at the guest, shifted for its images, which can put them outside the gap.", "cells": "The film is modelled by 6 periodic cells, with no surface, which were chosen from 10 for a low energy and a wide gap. First a learned NEP potential quenched them from the melt at a median rate of about 0.5 K/ps under 0.3 GPa, and the learned PET-MAD-S 1.6 annealed those. r²SCAN, in an earlier build of our DFT code, then aged each by keeping whichever of over 100 local disturbances lowered it, and r²SCAN+rVV10 relaxed it to zero stress. This record uses 2 of them.", "check_against_measurements": "This film and charge haven't been checked. In the method's main check, which it missed, singly charged ions' barriers in SiO₂ and As₂Se₃ were about a quarter too low. Six looser comparisons were from 56% too low to 31% too high, and four disputed or doubtful measurements were missed by factors of 2 to 9.", "known_errors": "Cells' barriers scatter by a median 21% of their mean. A missed chain leaves a barrier too high, and a missed site too low. Searched twice as hard from another seed, 11 barriers under 2.8 eV moved by a mean of 7% (37% at worst). Higher ones are usually too high: 11 moved by a mean of 12% (39% at worst), mostly downwards. The RPA, at r²SCAN's structures, differed from 113 full shells' barriers by a mean of 4%, and VASP's r²SCAN from 14 barriers by 1%. In cells four times as large, 9 barriers at charge +1 moved by a mean of 1.4%, and 3 other saddles weren't found again. Real films have rarer and deeper traps, and other defects, than a few small cells do.", "film_alone": {"atoms_in_a_cell": {"Ge": 52, "Se": 52}, "density_g_per_cm3": 4.72, "r²SCAN_permittivity_at_Γ_as_a_median_of_three_cells": {"static": 15.19, "optical": 8.98}, "gap_at_Γ_eV": {"r²SCAN": 0.98, "r²SCAN+rVV10": 0.97, "PBEsol": 0.78, "HSE06": 1.33, "DD-PBE0": 1.3}}, "definitions": "A cell's barrier is the highest top on the lowest chain of hops found that takes the guest from its lowest site to a site at least 10 Å away, and counts from the lowest site. The search, in r²SCAN, pulled the guest from the low sites in many directions, ran elastic bands between some of them, converged the saddles that mattered, and relaxed to both sides of each. The other methods were run only at the first site and r²SCAN's one or two highest tops, so they can miss their own highest. It's that atom's own barrier, with no field and no other defect. The charge is the whole cell's, and the barrier has no correction for its images. The film's strain energy is that of its atoms as they stand, with the guest taken away, over the untouched film. Its lasting change compares the last site with the first, each emptied and relaxed. Two of the film's atoms count as bonded up to 0.33 Å over their covalent radii's sum, unless both are Si, Ge, B or P and they share two or more N, O or C neighbours. A bond is listed as broken or made only if their distance also changes by over 0.5 Å, and a metal's contacts with metals, Si or Ge aren't listed.", "this_charge's_mean_energy_over_the_stablest_at_mid-gap_eV": {"r²SCAN": 0.0, "HSE06": 0.0}, "mean_barrier_eV": {"r²SCAN": 2.59, "r²SCAN+rVV10": 2.56, "PBEsol": 2.26, "HSE06": 2.84, "DD-PBE0": 2.49}, "methods_spread_percent_of_r²SCAN's": 22, "methods_agree_on_the_cells'_order": true, "rates": {"about": "log₁₀ of the rate a second of such a move, from each method's mean barrier, with an assumed prefactor of 10¹³ a second, no field, and the film and the charge unchanged. An error of 0.2 eV is 1.5 powers of ten at 400 °C.", "100 °C": {"r²SCAN": -22.0, "r²SCAN+rVV10": -21.6, "PBEsol": -17.5, "HSE06": -25.4, "DD-PBE0": -20.6, "r²SCAN's_slowest_and_fastest_cells": [-22.3, -21.6]}, "400 °C": {"r²SCAN": -6.4, "r²SCAN+rVV10": -6.2, "PBEsol": -3.9, "HSE06": -8.3, "DD-PBE0": -5.6, "r²SCAN's_slowest_and_fastest_cells": [-6.6, -6.2]}}, "by_cell": {"cell 1": {"search": "395 pulls (152 of them drawing together atoms of the film that had lost a bond) and 19 bands met 351 sites and 16 converged saddles, in 26,573 force calls, of which the last 4,968 gained little or nothing.", "barrier_eV": {"r²SCAN": 2.57, "r²SCAN+rVV10": 2.5, "PBEsol": 2.03, "HSE06": 2.81, "DD-PBE0": 2.36}, "r²SCAN": {"lowest_site": {"film's_bonds_changed": {"broken": {"Ge–Se": 3}, "made": {"Ge–Ge": 1}}, "neighbours_Å": "Se 2.57, Ge 2.59, Se 2.62, Ge 2.62, Ge 2.65, Se 2.66, Se 2.71", "guest's_Bader_charge_e": 1.03, "cell's_moment_μB": 2.0, "guest's_Hirshfeld_moment_μB": 1.4, "highest_filled_level": {"over_the_film's_valence_edge_eV": 0.26, "share_on_the_guest": 0.37}, "film's_strain_energy_eV": 3.05, "atoms_within_3.6_Å_of_the_guest_xyz": "Se -1.95 -1.08 -1.27; Ge 1.84 -0.75 1.66; Se 1.69 -1.34 -1.48; Ge 0.21 1.63 -2.04; Ge -1.77 1.79 0.85; Se 1.64 1.64 1.30; Se -1.70 -0.39 2.08; Ge -2.06 0.70 -2.80"}, "highest_top": {"distance_from_the_lowest_site_Å": 4.7, "film's_bonds_changed_since_then": {"broken": {"Ge–Ge": 1, "Ge–Se": 2}, "made": {"Ge–Se": 3, "Ge–Ge": 1}}, "neighbours_Å": "Se 2.33, Se 2.47, Se 2.50, Se 2.54, Ge 2.95, Ge 3.06", "guest's_Bader_charge_e": 1.19, "cell's_moment_μB": 2.0, "guest's_Hirshfeld_moment_μB": 1.31, "lowest_empty_level": {"over_the_film's_valence_edge_eV": 0.77, "share_on_the_guest": 0.27}, "film's_strain_energy_eV": 4.73, "atoms_within_3.6_Å_of_the_guest_xyz": "Se -0.06 2.30 -0.38; Se -1.88 0.07 1.60; Se 2.40 -0.71 0.11; Se -1.35 -1.86 -1.10; Ge 1.71 -0.53 -2.34; Ge -0.20 -1.61 2.60"}, "hops": [{"top_eV": 2.3, "top_is": "the highest point of a pull or a band, as no saddle converged", "neighbours_at_the_top_Å": "Se 2.38, Se 2.54, Se 2.55, Se 2.56, Ge 2.65, Ge 3.26", "next_site_eV": 0.53, "neighbours_there_Å": "Se 2.46, Se 2.52, Se 2.54, Ge 2.63, Se 2.64, Se 2.67", "guest_moves_Å": 2.5, "film's_largest_move_Å": 1.4}, {"top_eV": 2.57, "neighbours_at_the_top_Å": "Se 2.33, Se 2.47, Se 2.50, Se 2.54, Ge 2.95, Ge 3.06", "next_site_eV": 0.76, "neighbours_there_Å": "Se 2.48, Se 2.58, Se 2.63, Ge 2.64, Se 2.65, Se 2.75, Ge 2.89, Ge 3.14", "guest_moves_Å": 3.2, "film's_largest_move_Å": 2.0, "lesser_sites_passed": 7}, {"top_eV": 2.15, "top_is": "the highest point of a pull or a band, as no saddle converged", "neighbours_at_the_top_Å": "Se 2.45, Se 2.46, Ge 2.54, Se 2.57, Ge 3.19, Se 3.21", "next_site_eV": 1.49, "neighbours_there_Å": "Se 2.53, Se 2.54, Se 2.58, Ge 2.67, Se 2.70, Ge 2.75", "guest_moves_Å": 2.8, "film's_largest_move_Å": 1.2, "lesser_sites_passed": 2}, {"top_eV": 2.15, "neighbours_at_the_top_Å": "Se 2.52, Se 2.54, Ge 2.57, Se 2.59, Se 2.63, Ge 3.03", "next_site_eV": 0.97, "neighbours_there_Å": "Ge 2.57, Ge 2.58, Se 2.59, Se 2.62, Se 2.62, Se 2.71, Se 2.79", "guest_moves_Å": 2.4, "film's_largest_move_Å": 1.7, "lesser_sites_passed": 2}, {"top_eV": 1.99, "top_is": "the highest point of a pull or a band, as no saddle converged", "neighbours_at_the_top_Å": "Se 2.50, Se 2.57, Ge 2.59, Ge 2.62, Se 2.69, Ge 2.82, Se 2.87", "next_site_eV": 1.04, "neighbours_there_Å": "Ge 2.57, Ge 2.58, Se 2.58, Se 2.60, Se 2.66, Se 2.69, Se 2.87", "guest_moves_Å": 0.1, "film's_largest_move_Å": 1.1}, {"top_eV": 2.06, "top_is": "the highest point of a pull or a band, as no saddle converged", "neighbours_at_the_top_Å": "Se 2.44, Se 2.53, Ge 2.56, Ge 2.57, Se 2.62, Se 2.92, Ge 3.06", "next_site_eV": 1.46, "neighbours_there_Å": "Se 2.37, Se 2.41, Se 2.46, Ge 2.60, Ge 2.62, Ge 3.03", "guest_moves_Å": 0.9, "film's_largest_move_Å": 1.0}], "film's_bonds_changed_at_the_end": {"broken": {"Ge–Ge": 3, "Ge–Se": 8}, "made": {"Ge–Se": 13, "Ge–Ge": 1}}, "lasting_change_in_the_film_eV": -0.03}}, "cell 2": {"search": "403 pulls (159 of them drawing together atoms of the film that had lost a bond) and 17 bands met 373 sites and 25 converged saddles, in 27,647 force calls, of which the last 8,247 gained little or nothing.", "barrier_eV": {"r²SCAN": 2.62, "r²SCAN+rVV10": 2.63, "PBEsol": 2.49, "HSE06": 2.86, "DD-PBE0": 2.63}, "r²SCAN": {"lowest_site": {"film's_bonds_changed": {"broken": {"Ge–Se": 2}, "made": {"Ge–Se": 1, "Ge–Ge": 1}}, "neighbours_Å": "Ge 2.40, Ge 2.54, Se 2.57, Ge 2.58, Se 2.59, Se 2.60, Ge 2.69", "guest's_Bader_charge_e": 0.81, "cell's_moment_μB": 0, "highest_filled_level": {"over_the_film's_valence_edge_eV": 0.17, "share_on_the_guest": 0.21}, "film's_strain_energy_eV": 2.65, "atoms_within_3.6_Å_of_the_guest_xyz": "Ge 1.50 1.29 -1.36; Ge -0.48 -0.60 -2.42; Se 2.29 -1.11 0.34; Ge -0.71 2.47 0.17; Se -2.58 -0.15 -0.22; Se -0.13 0.08 2.59; Ge -0.37 -2.56 0.74; Ge 2.10 -0.70 2.66"}, "highest_top": {"distance_from_the_lowest_site_Å": 7.2, "film's_bonds_changed_since_then": {"broken": {"Ge–Se": 7, "Ge–Ge": 2}, "made": {"Ge–Se": 6, "Ge–Ge": 1}}, "neighbours_Å": "Se 2.40, Se 2.46, Ge 2.52, Se 2.56, Ge 2.68, Ge 2.85", "guest's_Bader_charge_e": 0.93, "cell's_moment_μB": 0, "film's_strain_energy_eV": 3.71, "atoms_within_3.6_Å_of_the_guest_xyz": "Se -0.72 -2.26 0.40; Se -1.27 1.25 1.70; Ge 0.29 2.08 -1.39; Se 2.48 -0.45 -0.45; Ge 1.52 0.54 2.14; Ge -2.71 -0.04 -0.89"}, "hops": [{"top_eV": 2.44, "neighbours_at_the_top_Å": "Ge 2.38, Se 2.43, Ge 2.57, Se 2.58, Ge 2.77, Ge 2.81, Se 2.85", "next_site_eV": 0.56, "neighbours_there_Å": "Ge 2.47, Ge 2.49, Ge 2.56, Se 2.60, Se 2.60, Se 2.63, Se 2.86, Ge 3.08", "guest_moves_Å": 2.3, "film's_largest_move_Å": 1.2, "lesser_sites_passed": 2}, {"top_eV": 1.83, "top_is": "the highest point of a pull or a band, as no saddle converged", "neighbours_at_the_top_Å": "Se 2.48, Se 2.52, Ge 2.54, Se 2.54, Se 2.60, Ge 2.63, Ge 2.75", "next_site_eV": 0.4, "neighbours_there_Å": "Se 2.45, Se 2.56, Se 2.56, Ge 2.56, Se 2.57, Ge 2.60, Ge 2.65", "guest_moves_Å": 0.7, "film's_largest_move_Å": 1.4, "lesser_sites_passed": 1}, {"top_eV": 2.5, "neighbours_at_the_top_Å": "Se 2.27, Ge 2.44, Se 2.61, Se 2.63, Se 2.81, Se 3.25", "next_site_eV": 1.27, "neighbours_there_Å": "Se 2.23, Se 2.49, Ge 2.51, Ge 2.54, Se 2.55", "guest_moves_Å": 3.4, "film's_largest_move_Å": 1.7, "lesser_sites_passed": 9}, {"top_eV": 2.62, "neighbours_at_the_top_Å": "Se 2.40, Se 2.46, Ge 2.52, Se 2.56, Ge 2.68, Ge 2.85", "next_site_eV": 1.0, "neighbours_there_Å": "Se 2.41, Ge 2.55, Ge 2.56, Se 2.57, Se 2.59, Se 2.68, Se 2.69", "guest_moves_Å": 4.2, "film's_largest_move_Å": 1.5, "lesser_sites_passed": 7}, {"top_eV": 2.3, "neighbours_at_the_top_Å": "Se 2.36, Ge 2.52, Ge 2.53, Se 2.54, Se 2.69, Se 2.69, Se 3.25", "next_site_eV": 1.08, "neighbours_there_Å": "Se 2.32, Se 2.51, Ge 2.54, Ge 2.56, Se 2.59, Se 2.63", "guest_moves_Å": 1.9, "film's_largest_move_Å": 0.9}, {"top_eV": 2.02, "top_is": "the highest point of a pull or a band, as no saddle converged", "neighbours_at_the_top_Å": "Se 2.26, Se 2.46, Ge 2.50, Ge 2.60, Se 2.62, Se 2.82", "next_site_eV": 1.33, "neighbours_there_Å": "Se 2.31, Se 2.42, Se 2.54, Ge 2.56, Se 2.56, Ge 2.69", "guest_moves_Å": 1.1, "film's_largest_move_Å": 1.2}], "film's_bonds_changed_at_the_end": {"broken": {"Ge–Ge": 4, "Ge–Se": 24}, "made": {"Ge–Se": 24, "Ge–Ge": 3}}, "lasting_change_in_the_film_eV": 0.86}}}, "doubts": ["Some of these results are doubtful; see the notes after them."], "notes_on_the_results": {"doubts": ["In cell 2 the guest leaves the film damaged, so a lower way probably exists, which may be a collective one."]}, "run_times": ["further relaxations at one charge, in r²SCAN at the searches' cutoff, in our DFT code, 2 runs (105 atoms): 205 to 407 s each on one H100.", "a stretch of the search for hops, in r²SCAN at the searches' cutoff, in our DFT code, 6 runs (105 atoms): 600 to 4,255 s each on one H100.", "searches for saddles and their ends with a learned potential, and not DFT, 4 runs (105 atoms): 731 to 1,154 s each on one shared H100.", "bands that could complete a lower chain, in r²SCAN at the searches' cutoff, in our DFT code (105 atoms): 151 s on one H100.", "single points in r²SCAN, with the search for lower states, in our DFT code, 8 runs (104 to 105 atoms): 435 to 4,081 s each on 8 vCPUs (AMD EPYC 9755).", "single points in r²SCAN, then r²SCAN+rVV10, then PBEsol, with the search for lower states, in our DFT code, 5 runs (105 atoms): 664 to 1,393 s each on 8 vCPUs (AMD EPYC 9755).", "single points in HSE06, then DD-PBE0, with the search for lower states, in our DFT code, 5 runs (105 atoms): 46 to 78 s each on one H100.", "relaxations of the film with the guest taken out, in r²SCAN at the searches' cutoff, in our DFT code, 2 runs (104 atoms): 672 to 810 s each on 4 vCPUs (AMD EPYC 9755)."]}